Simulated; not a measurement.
{"film": "amorphous In–Ga–Zn oxide (In:Ga:Zn = 3:1:2)", "defect": "one H in an oxygen vacancy", "method": "Plane-wave PAW DFT in VASP 6.6.1, with the potentials In_d, Ga_d_GW, Zn, O and H, at 450 eV, in a periodic amorphous cell of about 72 metal atoms, made self-consistent at the one k-point (¼, ¼, ¼). Each run begins with a rough one in PBEsol, which in a charged cell gives a BRMIX warning, as it starts from neutral atoms. Every run is a single point at a structure that r²SCAN relaxed in our DFT code, in a cell that a learned potential had quenched. A defect's structure is a minimum from a search about one site. It needn't be the lowest there, nor its charge the stable one. The cell has one defect for about 100 O, and a uniform background cancels any charge. Its O are matched to the perfect film's by the least movement, which also names any vacant site, and a distance from the defect is from the nearest of that site and its H. r²SCAN and LAK are meta-GGAs, and HSE06 is a screened hybrid. A quadrupole coupling, as NMR sees it, is C_Q = eQV_zz/h, where V_zz is the largest principal value in size of the electric field gradient at the nucleus, with the atoms at rest and no spin. η is that tensor's asymmetry, from 0 to 1, and near 1 the sign of C_Q means little. Q is 2.85783 for ²H, −25.58 for ¹⁷O, 772 for ¹¹⁵In, 107 for ⁷¹Ga and 122 for ⁶⁷Zn, in mb (Pyykkö, Mol. Phys. 116, 1328, 2018), the last good to 8%. The cores are frozen, so their polarisation is left out. The atoms described are any H, any hydroxyl's O, the nearest metal to any H on metal and, where electrons are trapped, the nearby metal or pair of metals whose spheres gain most s electrons in r²SCAN. Beside an H, those must also match the metals that hold the electrons in our DFT code. If that leaves no O or no metal, the most changed one is added, which is that within 4 Å whose 1s level the defect moves most, up or down. In, Ga and Zn count as bonded to O within 2.65, 2.35 and 2.5 Å, and to H within 2.45, 2.2 and 2.25, and H to O within 1.3.", "film's_making": "The film is modelled by 7 cubic, periodic and stoichiometric cells of 168 atoms, with no surface and no hydrogen of their own. A learned potential cooled each from a melt, at 10 K/ps from 1,900 to 700 K, at no pressure. 1 more of this film's cells was dropped for beginning to crystallise. r²SCAN relaxed the cells to zero pressure, though a cube keeps a shear stress of about 1 GPa, and aged them: it put a vacancy (neutral, and +2) or a proton at each O, or a hydride beside each metal atom, relaxed, undid that and relaxed again, and kept any form that was over 0.04 eV lower with no O–O or metal–metal bond. A wider search can still find lower ones. A sputtered or ALD film isn't made so, and its structure may differ.", "known_errors": "Against PySCF's r²SCAN with all electrons in 11 small molecules, the gradients at In, Ga and Zn were on average 10 to 12% too small with the usual potentials, and 2 to 4% with semicore ones, which free the next s and p shells. With either they were about 4% too small at O, and 3% too large at H. In four cells of amorphous InGaZnO₄, semicore potentials raised In's by 10%, Ga's by 9% and Zn's by 4%. No value here is corrected for that. In five defects' cells with the usual potentials, a cutoff of 600 eV or four k-points moved an element's in r²SCAN by under 1% on average. No larger cell was tried, and no second code has repeated a film.", "lab_check": "Against seven measured couplings of Zn, Ga and O in crystalline oxides and hydroxides, r²SCAN's median miss was 20%, which misses our bar of 15%, LAK's 20% and HSE06's 18%. r²SCAN's were 20 to 26% too small at three Ga, 43% at the one Zn, and up to 17% too large at three O. With semicore potentials, which we tried afterwards, its median miss was 18%. We found none at In or H, or in a film.", "series": "Quadrupole couplings: single H atoms in oxygen vacancies in amorphous In–Ga–Zn oxide (In:Ga:Zn = 3:1:2)", "cell": {"name": "cell 1, site 154", "atoms_with_no_defect": "In36 Ga12 Zn24 O96", "side_Å": 12.97, "film's_density_g/cm³": 6.19}, "charge": "−1", "hydrogen_is": "H on metal", "metals_about_the_vacant_site_in_the_perfect_film": "InGaZn2", "atoms_within_4_Å_of_the_defect_or_described_below,_by_their_numbers_in_this_cell,_xyz_in_Å": "the vacant site: -0.03 -0.25 -0.10; H 167: 0.00 0.00 0.00; Ga 41: 0.95 0.58 1.32; Zn 68: -0.51 1.21 -1.21; Zn 52: -1.75 -1.59 0.96; O 74: -0.34 1.47 2.26; O 161: 2.15 1.66 0.39; O 89: 1.15 1.64 -2.21; O 83: -2.55 -1.82 -0.79; O 76: -0.65 -3.07 1.08; O 128: -0.77 3.02 -0.39; O 144: 1.88 -0.43 2.53; In 17: 2.57 -1.87 -0.98; O 105: -1.92 1.13 -2.43; Ga 47: 2.73 1.38 -1.36; O 110: 0.96 -3.21 -1.33; O 160: -2.69 -0.49 2.22; O 112: -0.82 -1.75 -3.19; In 10: -1.20 -3.22 -1.77; Zn 54: 1.09 -3.73 0.59; Zn 49: -0.42 3.34 1.68; O 96: 3.59 -0.19 -1.74", "about_this_form": ["A wider search in r²SCAN has since found a lower form at this site and charge.", "In r²SCAN this form's highest filled level lies over the conduction edge or within 0.3 eV of it, so in a larger cell the band may take its electrons.", "The perfect film here is a lower form of the cell, to which the search for this defect led.", "Its H is bonded as at charge +1, and metals nearby trap the two further electrons. Except in Ga-rich films with no In, such forms nearly always lie over their site's form at +1 in HSE06, even with the Fermi level at the conduction edge."], "nuclei": [{"nucleus": "²H of atom 167", "is": "an H on metal", "neighbours_(and_how_many_O_each_metal_has)": "Ga at 1.73 Å (3 O), Zn at 1.79 Å (3 O); nearest O at 2.71 and 2.75 Å", "C_Q_MHz": {"r²SCAN": 0.044, "LAK": 0.045, "HSE06": 0.046}, "η": {"r²SCAN": 0.58, "LAK": 0.59, "HSE06": 0.59}}, {"nucleus": "¹⁷O of atom 112", "is": "the most changed O within 4 Å", "neighbours_(and_how_many_O_each_metal_has)": "Zn at 1.95 Å (4 O), In at 2.04 Å (5 O), In at 2.08 Å (5 O)", "from_the_defect_Å": 3.53, "in_the_perfect_film": "Zn at 2.03 Å (5 O), In at 2.13 Å (6 O), In at 2.20 Å (6 O), In at 2.21 Å (6 O)", "moved_from_there_Å": 0.2, "in_the_perfect_film_in_r²SCAN": {"C_Q_MHz": -2.21, "η": 0.54}, "C_Q_MHz": {"r²SCAN": 5.46, "LAK": 5.0, "HSE06": 5.74}, "η": {"r²SCAN": 0.14, "LAK": 0.16, "HSE06": 0.13}}, {"nucleus": "⁷¹Ga of atom 41", "is": "the nearest metal to an H on metal", "neighbours": "O at 1.82, 1.83 and 1.86 Å; H at 1.73 Å; nearest metal Zn at 2.99 Å", "from_the_defect_Å": 1.73, "in_the_perfect_film": "O at 1.85, 1.85, 1.87 and 1.89 Å; nearest metal Ga at 3.13 Å", "moved_from_there_Å": 0.17, "in_the_perfect_film_in_r²SCAN": {"C_Q_MHz": -9.1, "η": 0.96}, "C_Q_MHz": {"r²SCAN": 21.0, "LAK": 21.0, "HSE06": 22.0}, "η": {"r²SCAN": 0.23, "LAK": 0.23, "HSE06": 0.23}}, {"nucleus": "¹¹⁵In of atom 17", "is": "a metal with a share of the trapped electrons", "neighbours": "O at 2.11, 2.13 and 2.17 Å; nearest metal In at 2.80 Å", "from_the_defect_Å": 3.19, "in_the_perfect_film": "O at 2.16, 2.18, 2.20, 2.23, 2.23 and 2.39 Å; nearest metal Ga at 2.93 Å", "moved_from_there_Å": 2.06, "s_electrons_gained_in_r²SCAN": 0.24, "in_the_perfect_film_in_r²SCAN": {"C_Q_MHz": -168, "η": 0.93}, "C_Q_MHz": {"r²SCAN": 351, "LAK": 354, "HSE06": 371}, "η": {"r²SCAN": 0.18, "LAK": 0.21, "HSE06": 0.19}}], "other_atoms_within_4_Å": {"columns": "the atom (and its neighbours), its distance from the defect in Å, C_Q in MHz in the perfect film in r²SCAN, the same here in r²SCAN, LAK and HSE06, and η here in r²SCAN", "rows": ["Zn 68 (3 O and 1 H, was 4 O) 1.79 21.4 -17.5 -17.6 -18.3 0.54", "Zn 52 (3 O, was 4 O) 2.43 -15.4 50.0 50.9 50.6 0.32", "O 74 (InGaZn) 2.71 5.27 5.57 5.18 5.77 0.45", "O 161 (InGa2) 2.75 5.93 6.28 5.92 6.49 0.46", "O 89 (Ga2Zn, was InGa2) 2.98 4.75 5.21 4.83 5.41 0.30", "O 83 (InGaZn, was In2GaZn) 3.05 3.34 4.11 3.87 4.25 0.59", "O 76 (InZn2) 3.12 3.95 4.78 4.51 4.97 0.79", "O 128 (InGaZn2) 3.15 -2.74 -2.51 -2.51 -2.55 0.60", "O 144 (In3Ga) 3.18 -3.19 -3.80 -3.68 -3.97 0.30", "O 105 (In2Zn) 3.30 4.36 4.78 4.44 5.01 0.29", "Ga 47 (4 O) 3.35 7.3 -14.6 -14.6 -15.2 0.20", "O 110 (In2Zn2) 3.36 -1.65 -1.53 -1.34 -1.71 0.69", "O 160 (In2Zn2) 3.52 1.55 -1.62 -1.50 -1.66 0.76", "In 10 (5 O, was 6 O) 3.60 279 305 301 320 0.86", "Zn 54 (4 O) 3.73 -17.6 17.1 17.2 17.2 0.53", "Zn 49 (4 O) 3.76 24.4 26.8 27.4 27.4 0.32", "O 96 (In2Ga, was InGaZn) 3.98 4.46 4.93 4.57 5.18 0.10"]}, "run_times": ["r²SCAN ground state, with core levels and field gradients, in VASP, 2 runs (168 atoms): 655 to 1,114 s each on 16 vCPUs (AMD EPYC).", "LAK ground state, with core levels and field gradients, in VASP (168 atoms): 519 s on 16 vCPUs (AMD EPYC).", "HSE06 ground state, with core levels and field gradients, in VASP (168 atoms): 2,228 s on 16 vCPUs (AMD EPYC)."]}